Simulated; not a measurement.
{"formula": "MgPdPt2O6", "space_group": "Cmmm", "property": "point defect", "of": {"defect": "O vacancy", "site": ["O", "8p", 0.2125, 0.3723, 0]}, "method": {"name": "r²SCAN supercell at one k-point, searched from several starting structures in PBEsol, corrected for its size, and set against HSE06's band edges", "program": "VASP 6.6.1, with our DFT code for the band edges and the permittivity, and pydefect 0.10.1 for the correction", "known_error": "Seven anion vacancies' levels were 0.6 eV from measured ones on average; formation energies were 0.5 eV off for Schottky and Frenkel pairs, nearly all in halides, and a like calculation of neutral oxygen vacancies was 0.8 eV off."}, "notes": ["This method has missed carriers that trap themselves on low-spin Co in its oxides, so it may miss one on Pd and Pt here, and a level near a band edge may in truth be deeper.", "Each charge's spin was chosen at a k-point that splits degenerate levels, and in PBEsol unless another came close there, so a higher one may be the true one."], "caution": "Some of these results are doubtful; see the notes after them.", "structure": {"cell": {"a": 7.079, "b": 9.92, "c": 3.17}, "sites": [["Mg", "2a", 0, 0, 0], ["Pd", "2b", 0.5, 0, 0], ["Pt", "4f", 0.25, 0.25, 0.5], ["O", "4j", 0, 0.1482, 0.5], ["O", "8p", 0.2125, 0.3723, 0]], "relaxed_in": "r²SCAN", "starting_structure": "a calculated one from the Open Quantum Materials Database"}, "values": {"host_band_gap_eV": 2.17, "stable_charges": [0, -1], "further_charges_may_be_stable": true, "transition_levels": [{"charges": "0/-1", "above_valence_band_eV": 1.35, "below_conduction_band_eV": 0.82}], "formation_energy_with_fermi_level_at_valence_band_top_eV": {"0": 1.27, "-1": 2.62}, "formation_energy_with_fermi_level_in_mid_gap_eV": 1.27, "growth_for_these_energies": {"chemical_potentials_from_elements_at_0_K_eV": {"O": -1.08}, "in_equilibrium_with": ["solid PdO from the Materials Project", "solid PdPt₃ from Alexandria", "solid Mg₆PtO₈ from our own calculations"]}, "unpaired_electrons": {"0": 0, "-1": 1}, "capture_of_a_carrier": {"charge_before": -1, "captures": "hole", "zero_phonon_line_eV": 1.35, "relaxation_energy_eV": 0.2, "mean_phonon_energy_meV": 43, "huang_rhys_factor": 4.7, "classical_barrier_to_nonradiative_capture_eV": 1.64, "emission_peak_if_radiative_eV": 1.15, "emission_width_at_300_K_eV": 0.26}}, "ground_state": {"method": "r²SCAN", "program": "our DFT code", "energy_above_hull_meV_per_atom": 0, "magnetic_order": "none"}, "notes_on_the_results": {"notes": ["Charges from +2 to −4 were calculated, in a supercell of 80 atoms whose images lie 9.5 Å apart. There, at one mean-value k-point, away from Γ, VASP relaxed 18 defect structures with PBEsol, and then, with r²SCAN, the best at each charge that the defect held. A relaxation stops, often at its first step in the second functional, once it is predicted to gain under 4 meV more in the first or 8 meV in the second, and that gain is counted. One that runs out of steps may have up to 50 meV left. The size correction (after Kumagai and Oba) uses a static permittivity of 11.5 to 13.6 by axis. Of two sites it is on the one that is lowest at a charge of +2, by 0.77 eV in PBEsol. Its other charges were started only there, and on another site its levels may differ.", "Aligned by the mean electrostatic potential, HSE06's valence-band top lies 0.78 eV below r²SCAN's, and its conduction-band bottom 0.45 eV above r²SCAN's, whose gap is 0.94 eV with the supercell's settings. These values leave out spin–orbit coupling, which hardly changes the ground state's gap. Unless it is said below, a deep level stays put while those edges move, so its depth changes by that edge's shift.", "It isn't clear whether one of its orbitals shifts with a band edge from r²SCAN to HSE06, which leaves its level (−1/−2) unsettled.", "At a charge of 0, its nearest Pd (at first 1.97 Å away) moves about 0.3 Å inwards, its 2 nearest Pt (at first 2.01 Å away) move about 0.1 Å inwards, and its nearest Mg (at first 2.40 Å away) moves about 0.15 Å outwards. At a charge of −1, with one unpaired electron and 56% of the atoms' spin on two Pt, its nearest Pd (at first 1.97 Å away) moves about 0.3 Å inwards, its 2 nearest Pt (at first 2.01 Å away) move about 0.15 Å inwards, and its nearest Mg (at first 2.40 Å away) moves about 0.15 Å outwards. At a charge of −2, with two unpaired electrons and 56% of the atoms' spin on one Pd and two Pt, its nearest Pd (at first 1.97 Å away) moves about 0.35 Å inwards, its 2 nearest Pt (at first 2.01 Å away) move about 0.15 Å inwards, and its nearest Mg (at first 2.40 Å away) moves about 0.15 Å outwards.", "By these energies the crystal can't form from O₂ at 1000 K and 1 bar (−1.10 eV for O), so the growth that needs the least of that gas is taken, whether or not it is the best.", "At a charge of −1 the defect can capture a hole from the valence-band top, which frees 1.35 eV. The atoms then move, by 1.6 amu^½ Å in mass-weighted distance, and give 0.20 eV to phonons, so the emission peaks at 1.15 eV. Of that relaxation, 0.06 eV is the correction for the cell's size, mostly for the ions' polarisation beyond it. The motion and its forces are only those within the cell. By the forces that set off that motion, the phonons' mean energy is 43 meV, and so the Huang–Rhys factor is 4.7. That makes the band 0.22 eV wide at half its height in the cold, and 0.26 eV at 300 K. The two states' parabolas cross 1.6 eV up, which is the classical barrier to capture without light. Any error in HSE06's gap passes into these energies. Stiff modes rule the phonons' mean energy, so the Huang–Rhys factor is a lower bound. In our tests in GaN, this method's emission peaks were 0.15 to 0.9 eV too low.", "The energy at a charge of −2 turns on whether one of its orbitals shifts with a band edge from r²SCAN to HSE06, so neither that nor its levels are settled. Whether a charge more negative than −1 is stable isn't known, since that turns on an energy that this method can't give.", "These numbers aren't settled, and are only for information. With the Fermi level at the valence-band top, the formation energy came out at 4.52 eV at a charge of −2, 8.15 eV at −3 and 11.12 eV at −4. Counted from the valence-band top, the runs put the level (−1/−2) at 1.91 eV.", "The remaining notes are on the crystal's structure and ground state.", "In our tests on compounds of Rh, Ir, Pd, Pt or Au with oxygen or a halogen, so narrow a gap in r²SCAN was typically 45 to 65% narrower than HSE06's, which may itself be too wide."]}, "run_times": {"this_property": ["Our DFT code, r²SCAN single point (10 atoms, 105 k-points): 7 s on 4 vCPUs (AMD EPYC).", "Our DFT code, HSE06 single point with band energies (10 atoms, 150 k-points, bands at 5 k-points): 94 s on 16 vCPUs (AMD EPYC).", "Our DFT code, r²SCAN single point with band energies (10 atoms, 150 k-points, bands at 4 k-points): 8 s on 4 vCPUs (AMD EPYC).", "Our DFT code, r²SCAN DFPT Γ-point phonons, permittivity and Born charges with their ground state (10 atoms, 240 k-points, further k-points of its own for the field's response): 43 s on 16 vCPUs (AMD EPYC).", "pydefect, finite-size charge corrections, 20 runs: 2 to 4 s each on 4 vCPUs (AMD EPYC), summing to 57 s.", "Its runs, timed or not, include those on the perfect crystal, and any on an element, but not those behind its hull of competing phases."]}}